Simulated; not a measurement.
{"formula": "Fe2MnSi", "space_group": "Fm-3m", "property": "a structure, formation energy and energy above competing phases from up to four learned potentials", "method": {"name": "a look by learned potentials, starting from the crystal as relaxed in r²SCAN", "program": "UPET 0.3.1; MACE 0.3.16; ASE 3.30", "run_in": "the learned potential PET-OMATPES", "as_run": ["Learned potentials relaxed the crystal again, with its symmetry kept, so the structure and all values here come from their relaxations and not from DFT's. They give no moments and no gap. This is PET-OMATPES's structure."], "in_general": "Up to four learned potentials, and not DFT, relax the crystal, its elements and its likeliest competing phases: PET-MAD 1.6 and PET-OMATPES, which learned r²SCAN, and PET-OMat and MACE-MPA-0, which learned PBE. The first that suits it gives the values. None has dispersion or tells magnetic orders apart. For nine in ten dense, nonmagnetic crystals, volume was within 1% of r²SCAN's, and energy above competing phases within 25 meV per atom. ASE relaxes each structure, and our own scripts compare their energies. A gas is taken as a solid, with a fixed correction to r²SCAN's gas in the potentials that learned that functional."}, "notes": ["potential | learned from | space group | volume (Å³ per atom) | formation energy (eV per atom) | height above the lowest mixture (meV per atom) | height above the formula's lowest other listed structure (meV per atom)", "Fixed settings of the potentials' relaxations of a crystal and its competing phases, unless a run says otherwise: BFGS moves the atoms and the cell together, in steps of up to 0.15 Å, until the forces are under 0.003 eV/Å or ten energies in a row lie within 0.04 meV per atom. It stops after 300 steps, or fewer in a cell of over 20 atoms, and has then settled only if its energy moved by under 2 meV per atom in the last fifth of those steps."], "caution": "Some of these results are doubtful; see the notes after them.", "values": {"volume_in_a_learned_potential_at_its_own_relaxed_structure_in_Å³_per_atom": 10.66, "formation_energy_in_a_learned_potential_at_its_own_relaxed_structures_in_eV_per_atom": -0.176, "energy_above_competing_phases_in_a_learned_potential_at_its_own_relaxed_structures_in_meV_per_atom": 101}, "structure": {"cell": {"a": 5.57}, "sites": [["Fe", "8c", 0.25, 0.25, 0.25], ["Mn", "4a", 0, 0, 0], ["Si", "4b", 0.5, 0.5, 0.5]], "relaxed_in": "r²SCAN", "starting_structure": "a calculated one from the Materials Project"}, "notes_on_the_results": {"notes": ["Learned potentials relaxed the crystal again, with its symmetry kept, so the structure and all values here come from their relaxations and not from DFT's. They give no moments and no gap. This is PET-OMATPES's structure.", "Relaxed Fe₂MnSi: space group Fm-3m, 4 atoms in the primitive cell, 10.66 Å³ per atom, 7.58 g/cm³", "{\"group\": \"Fm-3m\", \"cell\": {\"a\": 5.546}, \"sites\": [[\"Fe\", \"8c\", 0.25, 0.25, 0.25], [\"Mn\", \"4a\", 0, 0, 0], [\"Si\", \"4b\", 0.5, 0.5, 0.5]]}", "Neighbours: Fe has 4 Si at 2.40 Å, 4 Mn at 2.40 Å and 6 Fe at 2.77 Å. Mn has 8 Fe at 2.40 Å and 6 Si at 2.77 Å. Si has 8 Fe at 2.40 Å and 6 Mn at 2.77 Å. The shortest Mn–Mn distance is 3.92 Å and Si–Si 3.92 Å.", "PET-OMATPES | r²SCAN | Fm-3m | 10.66 | −0.176 | 101 | 24", "PET-OMat | PBE | Fm-3m | 10.85 | −0.338 | −58 | −69", "MACE-MPA-0 | PBE | Fm-3m | 10.85 | −0.321 | −51 | −50", "Each potential's energies are on its own scale. It relaxed the elements too, and the listed phases that were likeliest to compete: 16 compounds of other formulas and one other structure of this formula. In PET-OMATPES the energy above these competing phases is 101 meV per atom, which is the height above the mixture.", "PET-MAD is left out, since it learned from calculations without spin. Given the above, the following numbers count as no result, and can be far off. PET-MAD gave a volume of 10.26 Å³ per atom, a formation energy of −0.399 eV per atom, a height of 32 meV per atom above the lowest mixture and a height of 29 meV per atom above the formula's lowest other listed structure.", "In PET-OMATPES, the lowest mixture is 52% Fe₁₃Si₂ (structure by analogy, space group C2/m), 28% Mn₅Si₃ (from the Materials Project, space group P6_3/mcm) and 21% Mn₃Fe₂Si₃ (from OQMD, space group P6_3/mcm), by atoms. In PET-OMat, it is 50% Fe₅Si (from Alexandria, space group P-3m1), 33% Mn₃Fe₂Si₃ (from OQMD, space group P6_3/mcm) and 17% Mn₃Si (from our own calculations, space group Fm-3m, relaxed from I4/mmm), by atoms. In MACE-MPA-0, it is 55% MnFeSi (structure by analogy, space group Pnma), 36% Fe₇Si (structure by analogy, space group I4/mmm) and 9% Mn₃Si (from our own calculations, space group Fm-3m, relaxed from I4/mmm), by atoms. In PET-MAD, it is 61% Mn₃Fe₂Si₃ (from OQMD, space group P6_3/mcm), 37% Fe₁₇Si (from our own calculations, space group C2/m) and 2% elemental Mn (space group I-43m), by atoms. In each potential, the formula's lowest other listed structure is Fe₂MnSi (structure by analogy, space group F-43m).", "In our tests against r²SCAN, PET-OMATPES's formation energies were typically 0.05 eV too low for each Mn (with a scatter of 0.07) and 0.1 eV too high for each Fe (with a scatter of 0.15).", "Relaxing the crystal took 3 steps in PET-OMATPES (from PET-OMat's result), 2 steps in PET-OMat and 2 steps in MACE-MPA-0."], "on_the_method": {"caveats": ["In our tests against r²SCAN, PET-OMATPES's formation energies were typically 0.05 eV too low for each Mn (with a scatter of 0.07) and 0.1 eV too high for each Fe (with a scatter of 0.15)."]}}, "run_times": {"this_calculation": ["The learned potentials MACE-MPA-0, PET-MAD, PET-OMat and PET-OMATPES, relaxation in each, 23 runs: from 13 s (4 atoms) to 32 s (15 atoms) on 4 vCPUs, summing to 8.8 min."]}}